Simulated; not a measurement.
{"subject": "Diffusion of Al as an interstitial along the Σ13 (510)[001] symmetric tilt boundary of TiN (rock salt)", "series": ["Interstitials diffusing along the Σ13 (510)[001] symmetric tilt boundary of TiN (rock salt), in which the moving element changes", "Diffusion of Al as an interstitial along grain boundaries of TiN (rock salt), in which the boundary changes"], "method": "Plane-wave PAW r²SCAN, at a cutoff of 510 eV, with no spin–orbit coupling, zero-point energy, tunnelling or entropy. The periodic cell has 232 sites and one defect, 8.5 Å from its images. Its size is fixed, as are the atoms at its second boundary, 13.3 Å away. The perfect crystal's cell has 128 sites, and meshes that are about as dense. The perfect crystal's lowest form was also relaxed in r²SCAN in a cell of 432 sites. That changes its lowest energy by -0.17 eV in r²SCAN, and the segregation energies count from there. PBEsol and RPBE take r²SCAN's change. The perfect crystal's barriers are still the smaller cell's. A learned potential proposed the defect's forms and the hops between them, some of several atoms at once, within about 4.5 Å of the boundary. An optimiser of ours then relaxed on r²SCAN's forces the forms that might be lowest, and the forms and saddles of the lowest routes, aiming at 0.03 eV/Å, on 4 k-points and with a Gaussian smearing of 0.25 eV. Those runs had no spin. For some lesser hop it found only a path that stays under the route's top, and no saddle. Hops in which atoms pass from site to site in a ring round the cell were left out. Each relaxed hop was traced from end to end, in steps that move no atom by more than about 1 Å, so a short one may have no points but its ends and its top. No frequencies were calculated. Each energy is a single point on 24 k-points, with a search for lower electronic states, extrapolated from a smearing of 0.15 eV. There the program solves a few k-points and interpolates to the rest, and the search's trials take a coarser mesh. The other methods are such single points on r²SCAN's deciding structures, on 24 k-points, scaled to their own volume of TiN: PBEsol (480 eV, lengths × 0.9931) and RPBE (480 eV, lengths × 1.01). Lengths, charges and moments are r²SCAN's. A route is a chain of hops that carries Al on without end, at least partly along the named direction, and its migration barrier is its highest point over that defect's lowest form. Each migration barrier counts from the lowest state in its own cell, so where the boundary binds the mover it can have a higher one than the crystal and still carry more.", "known_errors": "In random cases without a gap, a second search, twice as hard and on another potential, changed the easiest direction's value by 0.03 eV on average (2% of the mean value), and by over 0.1 eV in 4 of 32, and the other direction's by 0.02 eV on average (1% of the mean value), and by over 0.1 eV in 3 of 32. In tests, mostly of metals' grain boundaries, a new search in a cell of about twice the area changed the easiest direction's value by 0.15 eV on average (8% of the mean value), and by over 0.1 eV in 7 of 12, and the other direction's by 0.13 eV on average (6% of the mean value), and by over 0.1 eV in 3 of 11. One ordered boundary or interface at 0 K isn't a real one, which is more disordered and has many routes. ", "lab_check": "Too few measurements could be compared to pass or fail our migration barriers in conducting compounds. The mean error of r²SCAN was 1.56 eV for 3 loosely measured activation energies of guests in films of TiN (205% of their size, with all of ours too high). Such measurements disagree widely, and a film may have open gaps between its grains.", "clean_boundary": {"method": "r²SCAN", "crystal": "rock salt", "sigma": 13, "disorientation_deg": 22.62, "energy_J_m2": 2.165, "excess_volume_A": 1.24, "work_of_separation_J_m2": 1.45, "roomiest_hole_radius_A": 2.83, "roomiest_hole_radius_in_the_bulk_A": 1.83, "repeat_in_coincidence_cells": 1, "found_by": "A search of 475 trials on interatomic potentials, ranked by the learned PET-MAD, varied the grains' slide, the boundary's number of atoms and its repeat, at the crystal's composition. r²SCAN relaxed the lowest candidates, and this is the lowest of those that ended soundly, or the simplest that ties with it."}, "doubts": ["Some of these results are doubtful; see the notes after them."], "in_the_perfect_crystal": [{"defect": "Al as an interstitial", "searched": {"PET-MAD": {"starts": 18, "forms": 1, "paths": 4}, "r²SCAN": {"forms": 1, "paths": 1, "further_tops_looked_at": 1}}, "forms": [{"form": "A", "Al": {"neighbours_A": {"N": [1.8, 1.8, 1.8, 1.8], "Ti": [2.27, 2.27, 2.27, 2.27]}, "next_atom_beyond_those_A": 3.55, "Voronoi_volume_A3": 6.8, "Bader_charge_e": 2.43}, "over_the_lowest_form_eV": {"r²SCAN": 0.0}}], "main_hops": [{"hop": 1, "between_forms": ["A", "A"], "atoms_that_move_A": [["Al", 2.11]], "Al_at_the_top": {"neighbours_A": {"N": [1.75, 1.75]}, "next_atom_beyond_those_A": 1.95, "Voronoi_volume_A3": 8.3, "Bader_charge_e": 2.39}, "top_over_its_two_ends_eV": {"r²SCAN": [1.9, 1.9]}, "top_over_the_lowest_form_eV": {"r²SCAN": 1.9}}], "lowest_route_in_any_direction": {"hops_in_a_repeat": 2, "repeat_A": 3.0, "highest_hop": 1, "migration_barrier_eV": {"r²SCAN": 1.9, "PBEsol": 1.89, "RPBE": 1.75}}}], "at_the_boundary": [{"defect": "Al as an interstitial", "searched": {"PET-MAD": {"starts": 86, "forms": 42, "paths": 698}, "r²SCAN": {"forms": 17, "paths": 14, "further_tops_looked_at": 3}}, "forms": [{"form": "A", "Al": {"height_A": 0.6, "neighbours_A": {"N": [1.92, 2.02]}, "next_atom_beyond_those_A": 2.72, "Voronoi_volume_A3": 20.3, "Bader_charge_e": 0.77}, "over_the_lowest_form_eV": {"r²SCAN": 0.0}}, {"form": "B", "Al": {"height_A": 1.05, "neighbours_A": {"N": [1.91, 1.92, 1.98, 2.1, 2.1]}, "next_atom_beyond_those_A": 2.7, "Voronoi_volume_A3": 9.5, "Bader_charge_e": 2.34}, "antisites": ["Al on Ti"], "atoms_between_sites": ["Ti"], "host_atoms_well_off_their_sites": 1, "over_the_lowest_form_eV": {"r²SCAN": 1.78}}, {"form": "C", "Al": {"height_A": 1.14, "neighbours_A": {"N": [2.0, 2.04, 2.04, 2.07, 2.19, 2.24]}, "next_atom_beyond_those_A": 2.93, "Voronoi_volume_A3": 9.3, "Bader_charge_e": 2.53, "moment_muB": 0.0}, "antisites": ["Al on Ti"], "atoms_between_sites": ["Ti"], "host_atoms_well_off_their_sites": 1, "over_the_lowest_form_eV": {"r²SCAN": 3.24}}, {"form": "D", "Al": {"height_A": 1.98, "neighbours_A": {"N": [1.87, 1.93, 2.12, 2.15], "Ti": [2.35]}, "next_atom_beyond_those_A": 2.62, "Voronoi_volume_A3": 10.3, "Bader_charge_e": 2.15}, "antisites": ["Al on Ti"], "atoms_between_sites": ["N", "N", "Ti", "Ti"], "host_atoms_well_off_their_sites": 4, "over_the_lowest_form_eV": {"r²SCAN": 4.23}}, {"form": "E", "Al": {"height_A": 0.9, "neighbours_A": {"N": [2.04, 2.05, 2.06, 2.06, 2.1]}, "next_atom_beyond_those_A": 2.54, "Voronoi_volume_A3": 9.8, "Bader_charge_e": 2.5}, "antisites": ["Al on Ti"], "atoms_between_sites": ["N", "N", "Ti", "Ti"], "host_atoms_well_off_their_sites": 4, "over_the_lowest_form_eV": {"r²SCAN": 4.51}}, {"form": "F", "Al": {"height_A": 1.16, "neighbours_A": {"N": [1.98, 2.02, 2.03, 2.12, 2.16, 2.26]}, "next_atom_beyond_those_A": 2.89, "Voronoi_volume_A3": 9.2, "Bader_charge_e": 2.53, "moment_muB": 0.0}, "antisites": ["Al on Ti"], "atoms_between_sites": ["Ti", "Ti"], "host_atoms_well_off_their_sites": 2, "over_the_lowest_form_eV": {"r²SCAN": 5.27}}, {"form": "G", "Al": {"height_A": 1.02, "neighbours_A": {"N": [1.89, 1.91, 1.94, 1.96]}, "next_atom_beyond_those_A": 2.35, "Voronoi_volume_A3": 9.6, "Bader_charge_e": 2.47}, "antisites": ["Al on Ti"], "atoms_between_sites": ["N", "Ti", "Ti"], "host_atoms_well_off_their_sites": 3, "over_the_lowest_form_eV": {"r²SCAN": 5.39}}], "main_hops": [{"hop": 1, "between_forms": ["A", "A"], "atoms_that_move_A": [["Al", 2.44]], "Al_at_the_top": {"height_A": 0.0, "neighbours_A": {"N": [2.63, 2.64, 2.71, 2.71], "Ti": [2.74, 2.74, 2.78, 2.78]}, "next_atom_beyond_those_A": 3.33, "Voronoi_volume_A3": 21.5, "Bader_charge_e": 0.06}, "top_over_its_two_ends_eV": {"r²SCAN": [0.66, 0.66]}, "top_over_the_lowest_form_eV": {"r²SCAN": 0.66}}, {"hop": 2, "between_forms": ["C", "F"], "atoms_that_move_A": [["Ti", 2.52]], "Ti_at_the_top": {"height_A": 0.26, "neighbours_A": {"N": [1.94, 2.05]}, "next_atom_beyond_those_A": 2.53, "Voronoi_volume_A3": 17.1, "Bader_charge_e": 1.07, "moment_muB": -0.14}, "top_over_its_two_ends_eV": {"r²SCAN": [2.44, 0.41]}, "top_over_the_lowest_form_eV": {"r²SCAN": 5.68}}, {"hop": 3, "between_forms": ["E", "D"], "atoms_that_move_A": [["Al", 3.15], ["Ti", 2.87], ["Ti", 1.12], ["Ti", 1.09]], "Al_at_the_top": {"height_A": 1.93, "neighbours_A": {"N": [1.84, 1.89]}, "next_atom_beyond_those_A": 2.45, "Voronoi_volume_A3": 12.9, "Bader_charge_e": 1.58}, "top_over_its_two_ends_eV": {"r²SCAN": [2.18, 2.46]}, "top_over_the_lowest_form_eV": {"r²SCAN": 6.69}}, {"hop": 4, "between_forms": ["G", "B"], "atoms_that_move_A": [["Ti", 3.13], ["Ti", 2.88], ["N", 1.06]], "Ti_at_the_top": {"height_A": 0.32, "neighbours_A": {"N": [1.96, 2.07, 2.13]}, "next_atom_beyond_those_A": 2.45, "Voronoi_volume_A3": 14.1, "Bader_charge_e": 1.24, "moment_muB": 0.03}, "top_over_its_two_ends_eV": {"r²SCAN": [1.57, 5.18]}, "top_over_the_lowest_form_eV": {"r²SCAN": 6.97}}, {"hop": 5, "between_forms": ["F", "G"], "atoms_that_move_A": [["Al", 2.59], ["N", 1.17]], "Al_at_the_top": {"height_A": 1.32, "neighbours_A": {"N": [1.78, 1.79]}, "next_atom_beyond_those_A": 2.11, "Voronoi_volume_A3": 10.8, "Bader_charge_e": 2.45}, "top_over_its_two_ends_eV": {"r²SCAN": [1.71, 1.59]}, "top_over_the_lowest_form_eV": {"r²SCAN": 6.98}}], "lowest_route_along_[001]": {"hops_in_a_repeat": 2, "repeat_A": {"[001]": 4.23, "[1-50]": 0.0}, "highest_hop": 1, "migration_barrier_eV": {"r²SCAN": 0.66, "PBEsol": 0.56, "RPBE": 0.52}}, "lowest_route_along_[1-50]": {"hops_in_a_repeat": 11, "repeat_A": {"[001]": 0.0, "[1-50]": 10.79}, "highest_hop": 5, "migration_barrier_eV": {"r²SCAN": 6.98, "PBEsol": 7.57, "RPBE": 6.78}}}], "result": {"in the perfect crystal": {"migration_barrier_eV": {"r²SCAN": 1.9, "PBEsol": 1.89, "RPBE": 1.75}}, "along [001]": {"migration_barrier_eV": {"r²SCAN": 0.66, "PBEsol": 0.56, "RPBE": 0.52}}, "along [1-50]": {"migration_barrier_eV": {"r²SCAN": 6.98, "PBEsol": 7.57, "RPBE": 6.78}}, "segregation_energy_eV_negative_if_bound": {"r²SCAN": -8.42, "PBEsol": -8.5, "RPBE": -7.52}, "easiest_top_over_the_lowest_state_in_the_perfect_crystal_eV": {"r²SCAN": -7.76, "PBEsol": -7.94, "RPBE": -7.0}, "easiest_direction_less_the_perfect_crystal_eV": {"r²SCAN": -1.24, "PBEsol": -1.33, "RPBE": -1.23}, "agreement": "The methods agree on the sign. In r²SCAN, PBEsol and RPBE the migration barrier is lower along the boundary. They span 0.10 eV, or 8% of the largest.", "with_the_segregation_energy_counted": {"about": "That difference plus the segregation energy is the change in the activation energy of the flux that this defect carries, while it's dilute and in equilibrium with the perfect crystal. A strongly bound one soon fills its sites, and then gains less. Another defect may carry more.", "easiest_direction_less_the_perfect_crystal_eV": {"r²SCAN": -9.66, "PBEsol": -9.82, "RPBE": -8.75}, "agreement": "The methods agree on the sign. In r²SCAN, PBEsol and RPBE that flux has a lower activation energy along the boundary. They span 1.07 eV, or 11% of the largest."}, "log10_rates": {"about": "The common logarithm of (kT/h) exp(−E/kT), per second, with that migration barrier as E. The prefactor is assumed, and entropies and correlation are left out, so it may be off by a few powers of ten. It's for a defect that is already there.", "at_100_C": {"easiest direction": {"r²SCAN": 4.0, "PBEsol": 5.3, "RPBE": 5.9, "spread": 1.9}, "perfect crystal": {"r²SCAN": -12.8, "PBEsol": -12.6, "RPBE": -10.7, "spread": 2.1}}, "at_400_C": {"easiest direction": {"r²SCAN": 8.2, "PBEsol": 9.0, "RPBE": 9.3, "spread": 1.1}, "perfect crystal": {"r²SCAN": -1.1, "PBEsol": -1.0, "RPBE": 0.0, "spread": 1.1}}}}, "structures": {"of": "Al as an interstitial, at the boundary, relaxed in r²SCAN", "cell_A": [[8.4644, 0.0, 0.0], [4.2322, 10.79, 0.0], [0.0, 0.0, 26.5496]], "boundary_at_z_A": 13.27, "symbols": "N Ti N Ti N Ti Ti N Ti N Ti N N Ti N Ti N Ti Ti N Ti N Ti N N Ti N Ti Ti N N Ti N Ti N Ti N Ti Ti N Ti N Ti N Ti N N Ti N Ti N Ti N Ti N Ti Ti N Ti N Ti N Ti N N Ti Ti N Ti N Ti N Ti N Ti N N Ti N Ti N Ti N Ti N Ti Ti N N Ti N Ti N Ti N Ti Ti N Ti N Ti N Ti N N Ti N Ti N Ti N Ti N Ti Ti N Ti N Ti N Ti N N Ti Ti N Ti N N Ti N Ti Ti N N Ti N Ti N Ti N Ti Ti N Ti N Ti N Ti N N Ti N Ti N Ti N Ti N Ti Ti N Ti N Ti N Ti N N Ti Ti N Ti N Ti N Ti N Ti N N Ti N Ti N Ti N Ti N Ti Ti N N Ti N Ti N Ti N Ti Ti N Ti N Ti N Ti N N Ti N Ti N Ti N Ti N Ti Ti N Ti N Ti N Ti N N Ti Ti N Ti N Al", "lowest_form_A": [[1.06, 7.42, 0.96], [3.17, 7.29, 0.97], [3.17, 5.31, 1.12], [1.06, 5.28, 1.25], [1.06, 3.24, 1.57], [3.17, 3.27, 1.74], [1.06, 3.27, 24.81], [3.17, 3.24, 24.98], [3.17, 5.28, 25.3], [1.06, 5.31, 25.43], [1.06, 7.29, 25.58], [3.17, 7.42, 25.59], [5.29, 7.42, 0.96], [7.41, 7.29, 0.97], [7.41, 5.31, 1.12], [5.29, 5.28, 1.25], [5.29, 3.24, 1.57], [7.41, 3.27, 1.74], [5.29, 3.27, 24.81], [7.41, 3.24, 24.98], [7.41, 5.28, 25.3], [5.29, 5.31, 25.43], [5.29, 7.29, 25.58], [7.41, 7.42, 25.59], [3.17, 1.22, 2.02], [1.06, 1.25, 2.19], [1.06, 10.0, 2.5], [3.18, 10.06, 2.62], [1.06, 7.97, 2.87], [3.17, 7.92, 2.92], [1.06, 5.79, 3.28], [3.18, 5.8, 3.34], [3.17, 3.72, 3.7], [1.06, 3.74, 3.74], [1.06, 1.65, 4.14], [3.17, 1.67, 4.17], [3.17, 10.38, 4.58], [1.06, 10.36, 4.61], [3.18, 8.29, 4.96], [1.06, 8.3, 5.0], [1.06, 6.22, 5.36], [3.18, 6.22, 5.41], [3.18, 4.14, 5.77], [1.06, 4.15, 5.81], [1.06, 2.07, 6.2], [3.18, 2.07, 6.23], [1.06, -0.0, 6.66], [3.17, -0.01, 6.64], [3.17, 8.7, 7.05], [1.06, 8.71, 7.09], [1.06, 6.63, 7.46], [3.18, 6.64, 7.5], [3.18, 4.56, 7.87], [1.06, 4.56, 7.89], [1.06, 2.48, 8.27], [3.18, 2.48, 8.32], [1.06, 0.41, 8.72], [3.17, 0.4, 8.72], [3.18, 9.11, 9.12], [1.06, 9.11, 9.15], [1.06, 7.01, 9.55], [3.17, 7.05, 9.58], [3.18, 4.97, 9.95], [1.06, 4.99, 9.99], [3.18, 2.86, 10.34], [1.06, 2.92, 10.31], [3.23, 0.72, 10.73], [1.06, 0.8, 10.81], [1.06, 9.5, 11.09], [3.17, 9.53, 11.26], [3.16, 7.49, 11.54], [1.06, 7.51, 11.71], [1.06, 5.46, 12.08], [3.17, 5.44, 12.15], [3.21, 3.41, 12.32], [1.06, 3.29, 12.31], [3.19, 3.41, 14.27], [1.06, 3.48, 14.29], [1.06, 5.5, 14.38], [3.16, 5.52, 14.49], [3.18, 7.56, 14.84], [1.06, 7.53, 15.0], [1.06, 9.59, 15.29], [3.17, 9.56, 15.45], [3.18, 0.81, 15.78], [1.06, 0.76, 15.78], [3.18, 2.83, 16.16], [1.06, 2.9, 16.21], [3.18, 5.01, 16.56], [1.06, 5.02, 16.6], [1.06, 7.09, 16.97], [3.18, 7.07, 17.0], [3.17, 9.15, 17.4], [1.06, 9.13, 17.43], [1.06, 0.43, 17.83], [3.15, 0.43, 17.87], [1.06, 2.5, 18.22], [3.17, 2.5, 18.27], [3.17, 4.58, 18.64], [1.06, 4.58, 18.68], [1.06, 6.66, 19.04], [3.17, 6.65, 19.09], [3.18, 8.72, 19.46], [1.06, 8.72, 19.5], [3.17, 0.01, 19.91], [1.06, 0.01, 19.92], [1.06, 2.09, 20.32], [3.18, 2.09, 20.36], [3.17, 4.17, 20.73], [1.06, 4.16, 20.78], [1.06, 6.24, 21.14], [3.17, 6.23, 21.19], [3.18, 8.31, 21.55], [1.06, 8.3, 21.59], [3.17, 10.38, 21.94], [1.06, 10.39, 21.97], [1.06, 1.68, 22.38], [3.17, 1.66, 22.42], [3.17, 3.75, 22.81], [1.06, 3.73, 22.86], [1.06, 5.81, 23.21], [3.17, 5.8, 23.26], [1.06, 7.92, 23.63], [3.18, 7.98, 23.68], [1.06, 10.06, 23.93], [3.17, 10.01, 24.05], [3.17, 1.26, 24.36], [1.06, 1.23, 24.53], [7.41, 1.22, 2.02], [5.29, 1.25, 2.19], [5.29, 10.0, 2.5], [7.41, 10.06, 2.62], [5.29, 7.97, 2.87], [7.41, 7.92, 2.92], [5.29, 5.8, 3.28], [7.4, 5.8, 3.34], [7.41, 3.72, 3.69], [5.29, 3.74, 3.74], [5.29, 1.65, 4.14], [7.41, 1.67, 4.17], [7.41, 10.38, 4.58], [5.29, 10.36, 4.61], [7.4, 8.29, 4.96], [5.29, 8.3, 5.0], [5.29, 6.22, 5.36], [7.41, 6.22, 5.41], [7.4, 4.14, 5.77], [5.29, 4.15, 5.82], [5.29, 2.07, 6.2], [7.4, 2.07, 6.23], [5.29, -0.01, 6.64], [7.41, -0.01, 6.64], [7.41, 8.7, 7.05], [5.29, 8.71, 7.1], [5.29, 6.62, 7.46], [7.41, 6.64, 7.5], [7.4, 4.56, 7.87], [5.29, 4.56, 7.91], [5.29, 2.48, 8.28], [7.4, 2.48, 8.32], [5.29, 0.41, 8.67], [7.41, 0.4, 8.72], [7.4, 9.11, 9.12], [5.29, 9.12, 9.15], [5.29, 7.03, 9.55], [7.41, 7.05, 9.58], [7.4, 4.97, 9.95], [5.29, 4.98, 9.99], [7.4, 2.86, 10.34], [5.29, 2.83, 10.39], [7.35, 0.72, 10.73], [5.29, 0.77, 10.8], [5.29, 9.45, 11.11], [7.41, 9.53, 11.26], [7.42, 7.49, 11.54], [5.29, 7.52, 11.72], [5.29, 5.5, 12.05], [7.41, 5.44, 12.15], [7.37, 3.41, 12.32], [5.29, 3.34, 12.32], [7.39, 3.41, 14.27], [5.29, 3.51, 14.26], [5.29, 5.49, 14.39], [7.42, 5.52, 14.49], [7.4, 7.56, 14.84], [5.29, 7.53, 15.01], [5.29, 9.56, 15.3], [7.41, 9.56, 15.45], [7.4, 0.81, 15.78], [5.29, 0.74, 15.88], [7.4, 2.83, 16.16], [5.29, 2.89, 16.21], [7.41, 5.01, 16.56], [5.29, 5.01, 16.61], [5.29, 7.09, 16.97], [7.4, 7.07, 17.0], [7.41, 9.15, 17.4], [5.29, 9.14, 17.42], [5.29, 0.42, 17.84], [7.43, 0.43, 17.87], [5.29, 2.51, 18.24], [7.41, 2.5, 18.27], [7.41, 4.58, 18.64], [5.29, 4.58, 18.68], [5.29, 6.66, 19.04], [7.41, 6.65, 19.09], [7.41, 8.72, 19.46], [5.29, 8.72, 19.5], [7.41, 0.01, 19.91], [5.29, 0.01, 19.91], [5.29, 2.09, 20.32], [7.41, 2.09, 20.36], [7.41, 4.17, 20.73], [5.29, 4.16, 20.77], [5.29, 6.24, 21.14], [7.41, 6.23, 21.19], [7.41, 8.31, 21.55], [5.29, 8.3, 21.59], [7.41, 10.38, 21.94], [5.29, 10.39, 21.97], [5.29, 1.68, 22.38], [7.41, 1.66, 22.42], [7.41, 3.75, 22.81], [5.29, 3.73, 22.85], [5.29, 5.8, 23.21], [7.41, 5.8, 23.26], [5.29, 7.92, 23.63], [7.41, 7.98, 23.68], [5.29, 10.06, 23.93], [7.41, 10.01, 24.05], [7.41, 1.26, 24.36], [5.29, 1.23, 24.53], [1.05, 1.3, 12.67]], "top_of_the_easiest_route_A": [[1.06, 7.42, 0.96], [3.17, 7.29, 0.97], [3.17, 5.31, 1.12], [1.06, 5.28, 1.25], [1.06, 3.24, 1.57], [3.17, 3.27, 1.74], [1.06, 3.27, 24.81], [3.17, 3.24, 24.98], [3.17, 5.28, 25.3], [1.06, 5.31, 25.43], [1.06, 7.29, 25.58], [3.17, 7.42, 25.59], [5.29, 7.42, 0.96], [7.41, 7.29, 0.97], [7.41, 5.31, 1.12], [5.29, 5.28, 1.25], [5.29, 3.24, 1.57], [7.41, 3.27, 1.74], [5.29, 3.27, 24.81], [7.41, 3.24, 24.98], [7.41, 5.28, 25.3], [5.29, 5.31, 25.43], [5.29, 7.29, 25.58], [7.41, 7.42, 25.59], [3.18, 1.22, 2.02], [1.06, 1.26, 2.19], [1.06, 10.0, 2.5], [3.18, 10.06, 2.62], [1.06, 7.97, 2.87], [3.18, 7.92, 2.92], [1.06, 5.8, 3.29], [3.18, 5.8, 3.34], [3.18, 3.72, 3.69], [1.06, 3.74, 3.74], [1.06, 1.66, 4.14], [3.18, 1.68, 4.17], [3.18, 10.38, 4.58], [1.06, 10.37, 4.61], [3.18, 8.29, 4.96], [1.06, 8.31, 5.0], [1.06, 6.22, 5.36], [3.18, 6.23, 5.41], [3.18, 4.15, 5.77], [1.07, 4.16, 5.82], [1.06, 2.08, 6.2], [3.18, 2.08, 6.23], [1.07, 0.0, 6.65], [3.18, -0.0, 6.63], [3.18, 8.71, 7.05], [1.07, 8.71, 7.08], [1.07, 6.64, 7.46], [3.18, 6.65, 7.51], [3.18, 4.57, 7.87], [1.07, 4.57, 7.9], [1.07, 2.49, 8.28], [3.19, 2.49, 8.32], [1.1, 0.42, 8.69], [3.19, 0.41, 8.7], [3.19, 9.12, 9.12], [1.07, 9.13, 9.14], [1.07, 7.04, 9.54], [3.19, 7.07, 9.58], [3.18, 5.0, 9.95], [1.07, 4.99, 9.99], [3.19, 2.88, 10.33], [1.06, 2.84, 10.39], [3.21, 0.75, 10.75], [1.06, 0.8, 10.8], [1.07, 9.53, 11.09], [3.18, 9.57, 11.26], [3.18, 7.52, 11.54], [1.07, 7.54, 11.7], [1.09, 5.5, 12.08], [3.18, 5.49, 12.17], [3.23, 3.44, 12.29], [1.06, 3.35, 12.31], [3.18, 3.35, 14.24], [1.01, 3.44, 14.26], [1.05, 5.49, 14.38], [3.14, 5.5, 14.46], [3.16, 7.54, 14.84], [1.05, 7.52, 15.01], [1.05, 9.57, 15.29], [3.16, 9.53, 15.46], [3.18, 0.8, 15.75], [1.02, 0.75, 15.8], [3.17, 2.84, 16.16], [1.04, 2.88, 16.22], [3.16, 4.99, 16.55], [1.05, 5.0, 16.6], [1.05, 7.07, 16.97], [3.17, 7.04, 17.0], [3.16, 9.13, 17.4], [1.04, 9.12, 17.43], [1.05, 0.41, 17.85], [3.14, 0.42, 17.86], [1.05, 2.49, 18.23], [3.16, 2.49, 18.27], [3.16, 4.57, 18.64], [1.05, 4.56, 18.68], [1.05, 6.65, 19.04], [3.16, 6.64, 19.09], [3.16, 8.71, 19.46], [1.05, 8.71, 19.5], [3.16, 0.0, 19.9], [1.05, -0.0, 19.92], [1.05, 2.08, 20.32], [3.17, 2.08, 20.35], [3.17, 4.16, 20.73], [1.05, 4.15, 20.78], [1.05, 6.23, 21.14], [3.17, 6.22, 21.19], [3.17, 8.31, 21.55], [1.05, 8.29, 21.59], [3.17, 10.37, 21.94], [1.05, 10.38, 21.97], [1.05, 1.68, 22.38], [3.17, 1.66, 22.42], [3.17, 3.74, 22.81], [1.05, 3.72, 22.86], [1.05, 5.8, 23.21], [3.17, 5.8, 23.26], [1.05, 7.92, 23.63], [3.17, 7.97, 23.68], [1.05, 10.06, 23.93], [3.17, 10.0, 24.05], [3.17, 1.26, 24.36], [1.06, 1.22, 24.53], [7.41, 1.22, 2.02], [5.29, 1.26, 2.19], [5.3, 10.0, 2.5], [7.41, 10.06, 2.62], [5.3, 7.97, 2.87], [7.41, 7.92, 2.92], [5.29, 5.8, 3.29], [7.41, 5.8, 3.34], [7.41, 3.72, 3.7], [5.3, 3.74, 3.74], [5.3, 1.66, 4.13], [7.41, 1.68, 4.17], [7.41, 10.38, 4.57], [5.3, 10.37, 4.61], [7.41, 8.29, 4.96], [5.3, 8.31, 5.0], [5.3, 6.22, 5.36], [7.41, 6.23, 5.41], [7.41, 4.15, 5.78], [5.3, 4.16, 5.82], [5.3, 2.08, 6.19], [7.42, 2.08, 6.23], [5.3, 0.0, 6.64], [7.42, 0.0, 6.64], [7.42, 8.71, 7.05], [5.3, 8.71, 7.09], [5.3, 6.64, 7.46], [7.42, 6.64, 7.51], [7.42, 4.57, 7.87], [5.3, 4.57, 7.91], [5.3, 2.49, 8.28], [7.42, 2.5, 8.32], [5.28, 0.42, 8.67], [7.42, 0.41, 8.71], [7.42, 9.14, 9.12], [5.3, 9.14, 9.15], [5.31, 7.05, 9.54], [7.42, 7.07, 9.58], [7.42, 4.99, 9.94], [5.3, 5.0, 9.99], [7.42, 2.87, 10.35], [5.32, 2.83, 10.39], [7.41, 0.73, 10.67], [5.31, 0.79, 10.78], [5.3, 9.53, 11.11], [7.43, 9.54, 11.24], [7.42, 7.51, 11.54], [5.3, 7.55, 11.71], [5.28, 5.52, 12.04], [7.41, 5.47, 12.15], [7.4, 3.5, 12.31], [5.31, 3.38, 12.3], [7.39, 3.38, 14.24], [5.3, 3.5, 14.24], [5.28, 5.47, 14.4], [7.42, 5.52, 14.51], [7.39, 7.55, 14.84], [5.27, 7.51, 15.01], [5.26, 9.54, 15.32], [7.4, 9.53, 15.44], [7.38, 0.79, 15.77], [5.28, 0.73, 15.88], [7.38, 2.83, 16.16], [5.27, 2.87, 16.2], [7.39, 5.0, 16.56], [5.28, 4.99, 16.61], [5.28, 7.07, 16.97], [7.39, 7.05, 17.0], [7.39, 9.14, 17.4], [5.28, 9.14, 17.43], [5.28, 0.41, 17.84], [7.42, 0.42, 17.88], [5.28, 2.5, 18.23], [7.39, 2.49, 18.27], [7.4, 4.57, 18.64], [5.28, 4.57, 18.68], [5.28, 6.64, 19.04], [7.4, 6.64, 19.09], [7.4, 8.71, 19.46], [5.28, 8.71, 19.5], [7.4, 0.0, 19.91], [5.28, 0.0, 19.91], [5.28, 2.08, 20.32], [7.4, 2.08, 20.36], [7.4, 4.16, 20.73], [5.28, 4.15, 20.77], [5.28, 6.23, 21.14], [7.4, 6.22, 21.19], [7.4, 8.31, 21.55], [5.28, 8.29, 21.59], [7.4, 10.37, 21.94], [5.28, 10.38, 21.98], [5.28, 1.68, 22.38], [7.4, 1.66, 22.42], [7.4, 3.74, 22.81], [5.29, 3.72, 22.85], [5.29, 5.8, 23.21], [7.4, 5.8, 23.26], [5.29, 7.92, 23.63], [7.4, 7.97, 23.68], [5.29, 10.06, 23.93], [7.4, 10.0, 24.05], [7.4, 1.26, 24.36], [5.29, 1.22, 24.53], [2.12, 1.14, 13.27]]}, "notes_on_the_results": {"doubts": ["For Al as an interstitial, at the boundary: its route along [1-50] passes a form with an atom on another element's site, and such routes weren't sought systematically."]}, "run_times": ["search for forms and paths on the learned potential PET-MAD (233 atoms): 8,798 s on 16 vCPUs (AMD EPYC).", "r²SCAN relaxations of forms, paths and saddles in the DFT code, 38 runs (233 atoms): 361 to 8,946 s each on 16 vCPUs (AMD EPYC, AMD EPYC 9755, Intel Xeon, Intel Xeon 6975P-C, Intel Xeon Platinum 8488C).", "search for forms and paths on the learned potential PET-MAD, 13 runs (129 to 233 atoms): 3 to 6,975 s each on 8 vCPUs (AMD EPYC, Intel Xeon).", "r²SCAN single point, with a search for lower electronic states, in the DFT code, 15 runs (129 to 433 atoms): 51 to 172 s each on one H100.", "PBEsol stresses of the perfect crystal, for its lattice, in the DFT code (2 atoms): 5 s on 16 vCPUs (AMD EPYC).", "PBEsol single point, with a search for lower electronic states, in the DFT code, 5 runs (232 to 233 atoms): 38 to 55 s each on one H100.", "RPBE stresses of the perfect crystal, for its lattice, in the DFT code (2 atoms): 5 s on 16 vCPUs (AMD EPYC).", "RPBE single point, with a search for lower electronic states, in the DFT code, 5 runs (232 to 233 atoms): 37 to 108 s each on one H100.", "r²SCAN single point, with a search for lower electronic states, in the DFT code, 3 runs (129 to 232 atoms): 35 to 71 s each on one H200.", "r²SCAN relaxations of forms, paths and saddles in the DFT code, 3 runs (129 atoms): 552 to 1,136 s each on 8 vCPUs (AMD EPYC).", "PBEsol single point, with a search for lower electronic states, in the DFT code, 2 runs (129 atoms): 25 to 30 s each on one H200.", "RPBE single point, with a search for lower electronic states, in the DFT code, 2 runs (129 atoms): 21 to 25 s each on one H200.", "r²SCAN single point, with a search for lower electronic states, in the DFT code (128 atoms): 316 s on 16 vCPUs (AMD EPYC).", "PBEsol single point, with a search for lower electronic states, in the DFT code (128 atoms): 151 s on 16 vCPUs (AMD EPYC).", "RPBE single point, with a search for lower electronic states, in the DFT code (128 atoms): 141 s on 16 vCPUs (AMD EPYC).", "r²SCAN relaxation (129 atoms): 180 s on 8 vCPUs (AMD EPYC).", "r²SCAN relaxation (433 atoms): 25 s on one H100."]}